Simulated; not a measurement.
{"step": "cyclo[CH(O)CH2CH2CHCHCH2CH2CH]* → cyclo[C(O)CH2CH2CHCHCH2CH2CH]* + H*", "face": "Cu(111)", "about": "Part of a network of reactions for the thermal atomic layer deposition of Cu on itself. The slab was cut from the crystal at rev-vdW-DF2's lattice (a = 3.608 Å), and is 6.2 Å thick, with its lowest 50% of atoms held. In rev-vdW-DF2's tests of this slab with Cl, CO and an adatom, a finer k-mesh than the energies' moved an energy of adsorption by up to 0.02 eV (1.4%), a wider cell (where the site was the same) by 0.03 eV (2.2%), and more held layers by 0.04 eV (3.0%), where the percentages are of those energies' mean size.", "method": "Plane-wave PAW DFT in our DFT code. rev-vdW-DF2 made the structures and vibrations, from starts that learned potentials proposed, and r²SCAN+rVV10, optB88-vdW and RPBE are single points on those structures. optB88-vdW is close kin to rev-vdW-DF2, so their agreement shows little, and RPBE has no dispersion, so it binds large fragments too weakly. A star marks what is adsorbed. Each fragment is alone in its cell on a clean face, where a film that grows is crowded and rough. Energies are electronic, with no zero-point energy unless they say so. The slab is Cu64, with its lowest 32 atoms held, in a cell of 0.90 nm² by 25 Å, with a dipole correction. Its k-mesh is 2×2 shifted for structures and 4×4 shifted for energies, which are extrapolated from a Gaussian smearing of 0.2 eV. Each energy had a search for lower electronic states. rev-vdW-DF2's also tested for a magnet, and the other methods have spin only where it found one. Wavenumbers are with the slab held still, so by the reduced mass the stretch of a bond to one of its atoms is too low, by up to about half where that atom is much the lighter. Reactants and products are each at their lowest found, and apart, from runs that aren't among those timed here. Atoms count as bonded within 1.22 times the sum of their covalent radii plus 0.1 Å, and hollows of different stacking aren't told apart.", "search": "The learned potential PET-MAD began 18 scans and 40 guesses with the bonds half made, and refined the lowest, which it also tried at 24 other places. Another learned potential climbed from 32 copies of the lowest tops. DFT tried 3 of the lowest paths, and a lower one may exist. Moves between sites and conformers are taken to be faster than the step. One calculator jumped between all these structures, which is the likely cause of any warning on its trajectory's energy.", "known_errors": ["Against 15 barriers of small molecules on Ru, Rh, Ir and NiAl, derived from measurements (three are those of functionals that match molecular beams, one of them RPBE), the mean absolute error was 0.41 eV (46% of the mean size) in rev-vdW-DF2, 0.50 (55%) in r²SCAN+rVV10, 0.35 (39%) in optB88-vdW and 0.16 (18%) in RPBE. On average rev-vdW-DF2 put the 7 from the gas 0.56 eV (77%) too low, the 5 splittings on the surface 0.29 eV (31%) too low and the 3 recombinations 0.28 eV (22%) too high. In rev-vdW-DF2, 29 differences between them of over 0.2 eV (0.87 on average) were 58% off, and 86% had the right sign. So rev-vdW-DF2 missed our pass mark (0.2 eV and 25%, with differences under 50% off and 85% right in sign). RPBE met it. Trends between faces are barely tested. No measured case had a halogen, a precursor or a large ligand, or was on Mo or a silicide.", "A random 162 steps were searched again on PET-MAD alone, about three times as hard and from another seed. In rev-vdW-DF2 its top was over 0.1 eV lower (about 14% of a typical barrier) in 24, and that much higher in 11. Only 10 of the lower ones were converged saddles that lead to the products, and those were at most 0.5 eV lower.", "As a test of the program alone, VASP made r²SCAN+rVV10 single points on the same structures for 1099 steps of smaller fragments without spin. Its barriers differed from our DFT code's by a mean 0.004 eV (0.6% of their mean size), and by at most 0.03."], "outcome": "The top is a saddle that was converged on DFT's forces, with a negative curvature along its mode. DFT relaxations from its two sides gave the structures before and after it. Those could stop at 0.05 eV/Å, so either may be a shelf and no true minimum.", "top_above_the_reactants_eV": {"rev-vdW-DF2": 0.7, "r²SCAN+rVV10": 0.58, "optB88-vdW": 0.79, "RPBE": 1.13, "range": "0.55 eV, 69% of their mean size (0.21 eV without RPBE)"}, "reaction_energy_eV": {"rev-vdW-DF2": -0.28, "r²SCAN+rVV10": -0.4, "optB88-vdW": -0.25, "RPBE": 0.03, "range": "0.43 eV, 179% of their mean size (0.15 eV without RPBE)", "signs": "too near zero to tell"}, "rates": {"about": "By transition-state theory, at kT/h over the highest in free energy of the top and the two sides, with no tunnelling, diffusion or count of equivalent paths. Where two fragments meet, a constant is per site, and is to be multiplied by both coverages. The adsorbate's atoms vibrate harmonically on a rigid slab, with imaginary modes and those under 50 cm⁻¹ raised to that, which understates the entropy of what is loosely bound.", "°C": [200, 300, 400], "forward": {"rev-vdW-DF2_zero_point_change_to_the_top_eV": -0.19, "rev-vdW-DF2_prefactor_over_the_top_at_300_°C_per_s": "7.1e+12", "log10_rate_constant_per_s": {"rev-vdW-DF2": [7.3, 8.3, 9.0], "r²SCAN+rVV10": [8.6, 9.4, 10.0], "optB88-vdW": [6.3, 7.5, 8.4], "RPBE": [2.7, 4.6, 5.9], "range": [5.9, 4.8, 4.1], "range_without_RPBE": [2.3, 1.9, 1.6]}}, "backward": {"rev-vdW-DF2_zero_point_change_to_the_top_eV": -0.02, "rev-vdW-DF2_prefactor_over_the_top_at_300_°C_per_s": "3.4e+12", "log10_rate_constant_per_s": {"rev-vdW-DF2": [2.2, 4.1, 5.3], "r²SCAN+rVV10": [2.2, 4.0, 5.3], "optB88-vdW": [1.6, 3.6, 4.9], "RPBE": [1.0, 3.1, 4.5], "range": [1.2, 1.0, 0.8], "range_without_RPBE": [0.6, 0.5, 0.4]}}}, "in_rev-vdW-DF2": {"apart": {"cyclo[CH(O)CH2CH2CHCHCH2CH2CH]*": "O to 3 Cu; C to 1 Cu", "H*": "H to 3 Cu", "cyclo[C(O)CH2CH2CHCHCH2CH2CH]*": "O to 1 Cu; C to 1 Cu"}, "along_the_path": {"before": {"eV_against_the_top_on_the_structures_mesh": -0.52, "parting_C2–H3_Å": 1.1, "bonded": "O to 3 Cu; C to 1 Cu"}, "top": {"eV_against_the_top_on_the_structures_mesh": 0.0, "parting_C2–H3_Å": 1.45, "bonded": "O to 2 Cu; C to 1 Cu (×2); H to 1 Cu"}, "after": {"eV_against_the_top_on_the_structures_mesh": -0.89, "parting_C2–H3_Å": 2.82, "bonded": "O to 2 Cu; H to 3 Cu"}}, "at_the_top": {"bonds_to_the_slab_Å": {"O1–Cu(s)": [2.03, 2.06], "C2–Cu(s)": [2.25], "H3–Cu(s)": [1.71], "C4–Cu(s)": [2.23]}, "own_bonds_Å": {"O1–C2": 1.37, "C2–C4": 1.48, "C4–C6": 1.52, "C6–C9": 1.53, "C9–C12": 1.5, "C12–C14": 1.34, "C14–C16": 1.5, "C2–C19": 1.54, "C16–C19": 1.54}, "bader_charge_e": -0.75, "bader_charges_e": {"O1": -1.09, "C2": 0.51, "C4": -0.2, "C6": 0.06, "C9": 0.03, "C12": -0.07, "C14": -0.04, "C16": 0.05, "C19": 0.05}, "work_function_eV": {"clean": 5.02, "with_it": 3.97}, "d_band_centre_of_the_bonded_atoms_when_clean_eV": -2.44, "largest_move_of_a_slab_atom_Å": 0.23, "wavenumbers_cm-1": "878i 42 67 88 101 141 193 201 226 234 278 312 330 427 442 510 547 576 660 703 738 781 825 854 870 919 932 955 970 992 1025 1033 1087 1107 1135 1173 1187 1215 1227 1244 1277 1308 1316 1332 1341 1374 1378 1390 1418 1421 1458 1645 2779 2874 2890 2908 2916 2945 2952 2957 2973 2997 3036", "structure_Å": "O1 0.00 0.00 1.58; C2 1.15 0.50 2.14; H3 2.20 -0.04 1.32; C4 1.21 1.98 2.11; H5 0.16 2.34 2.06; C6 2.00 2.82 3.10; H7 1.68 2.53 4.11; H8 1.65 3.86 2.98; C9 3.53 2.87 3.02; H10 3.79 3.51 2.14; H11 3.90 3.46 3.88; C12 4.32 1.60 2.89; H13 5.28 1.72 2.38; C14 4.01 0.38 3.35; H15 4.70 -0.44 3.13; C16 2.79 0.05 4.17; H17 2.57 0.89 4.84; H18 3.02 -0.80 4.83; C19 1.53 -0.33 3.37; H20 1.60 -1.37 3.02; H21 0.65 -0.28 4.04; Cu(s) -0.79 1.03 0.02; Cu(s) 0.48 -1.25 0.02; Cu(s) 1.95 1.19 0.15"}}, "run_times": ["a search for a fragment's poses with the learned potential PET-MAD (85 atoms): 880 s on 16 vCPUs (AMD EPYC).", "a search for a step's saddles with the learned potential PET-MAD (85 atoms): 1,471 s on 16 vCPUs (AMD EPYC).", "rev-vdW-DF2 search for a saddle and its ends in our DFT code, with the learned potential PET-MAD choosing the steps (85 atoms): 1,610 s on 16 vCPUs (Intel Xeon).", "rev-vdW-DF2 relaxation of a slab in our DFT code (64 atoms): 33 s on 16 vCPUs (AMD EPYC).", "rev-vdW-DF2 single point on a slab in our DFT code, with a search for lower electronic states, 3 runs (64 to 85 atoms): 22 to 613 s each on 16 vCPUs (AMD EPYC, Intel Xeon).", "r²SCAN+rVV10 single point on a slab in our DFT code, with a search for lower electronic states, 2 runs (64 to 85 atoms): 210 to 212 s each on 16 vCPUs (AMD EPYC).", "optB88-vdW single point on a slab in our DFT code, with a search for lower electronic states, 2 runs (64 to 85 atoms): 73 to 144 s each on 16 vCPUs (Intel Xeon).", "RPBE single point on a slab in our DFT code, with a search for lower electronic states, 2 runs (64 to 85 atoms): 50 to 63 s each on 16 vCPUs (AMD EPYC).", "searches for saddles and their ends with a learned potential, and not DFT (85 atoms): 19 s on one shared H100.", "rev-vdW-DF2 force constants of an adsorbate by finite differences in our DFT code, 4 runs (85 atoms): 527 to 1,781 s each on 16 vCPUs (AMD EPYC, Intel Xeon)."]}